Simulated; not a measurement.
{"formula": "SrVHO2", "space_group": "P4/mmm", "property": "orbital make-up of the electronic states", "method": {"name": "r²SCAN, with Löwdin's projections of the states", "program": "our DFT code", "known_error": "In our tests on 61 crystals, our DFT code and VASP agreed within 0.05 eV on a centre and 1 point on a share nine times in ten, but another choice of orbitals often changes a share by 10 to 60% of itself, and typically moves a centre by 0.1 eV, or by 0.3 for an early metal's d and 0.7 for a metal's p."}, "notes": ["Our DFT code projects the states on free atoms' orbitals, made orthogonal by Löwdin's method, and our own script averages over energy, so counts and shares are approximate.", "A shell's centre is the mean energy of the middle 80% of its filled states, over all its element's atoms, and its marks are the means around their 10% and 90% points. Its count includes its share of the bonds, so a formally empty shell has one too.", "What a shell has below the lowest energy that is counted, as in the 2s bands of N, O and F, is left out, so its count can be short.", "Energies are from the valence-band top, and states are counted down to −12 eV. A shell may have gaps between its marks, so its centre is a mean and needn't be a level. Weight in a distant band can pull a mark far out, and the centre too.", "The shares of the highest filled and the lowest empty state are means over any states that are degenerate with them. Those within 0.3 eV can differ, since a flatter band nearby can outweigh that state.", "The rest of the states lies in shells that aren't named, such as most elements' outer s, or in no orbital, as between the atoms. Most metals' empty p shells aren't projected on, so their neighbours' counts and shares take in part of that weight.", "The empty d shell of Sr is projected on for the shares, and not for the counts.", "The d shell of Sr is wide enough to take in part of the neighbours' states, so its weight in the filled states can be too high.", "The remaining notes are on the crystal's structure and ground state.", "r²SCAN can choose the wrong magnetic order, or give one to a crystal that really has none."], "caution": "The crystal's structure or ground state is in some doubt; see the notes after the results.", "structure": {"cell": {"a": 3.929, "c": 3.661}, "sites": [["Sr", "1a", 0, 0, 0], ["V", "1d", 0.5, 0.5, 0.5], ["O", "2e", 0, 0.5, 0.5], ["H", "1c", 0.5, 0.5, 0]], "relaxed_in": "r²SCAN", "starting_structure": "a calculated one from the Open Quantum Materials Database"}, "values": {"filled_shells": {"V 3d": {"electrons_per_atom": 3.4, "centre_eV": -2.47, "lower_mark_eV": -5.6, "upper_mark_eV": -0.1}, "O 2p": {"electrons_per_atom": 5.1, "centre_eV": -4.29, "lower_mark_eV": -5.9, "upper_mark_eV": -2.6}, "H 1s": {"electrons_per_atom": 1.4, "centre_eV": -4.82, "lower_mark_eV": -6.2, "upper_mark_eV": -2.6}}, "shares_within_0.3_eV_of_the_valence_band_top_percent": {"V 3d": 80, "O 2p": 16, "Sr 4d": 2, "H 1s": 1, "the rest": 1}, "shares_within_0.3_eV_of_the_conduction_band_bottom_percent": {"V 3d": 92, "O 2p": 4, "Sr 4d": 3, "the rest": 1}, "shares_of_the_highest_filled_state_percent": {"V 3d": 74, "O 2p": 23, "H 1s": 2, "Sr 4d": 1, "the rest": 1}, "shares_of_the_lowest_empty_state_percent": {"V 3d": 93, "Sr 4d": 5, "O 2p": 2}}, "ground_state": {"method": "r²SCAN", "program": "our DFT code", "energy_above_hull_meV_per_atom": 0, "magnetic_order": "antiferromagnetic"}, "notes_on_the_results": {"notes": ["The remaining notes are on the crystal's structure and ground state.", "Without a U, the gap in r²SCAN of a compound with moments on an open d shell can be several times too narrow."]}, "run_times": {"this_property": ["Our DFT code, r²SCAN single point with density of states, 2 runs (10 atoms, 8×8×8 k-mesh, 14×14×14 k-mesh for the density of states, spin-polarised): 14 to 15 s each on 16 vCPUs (AMD EPYC).", "Of these, the runs added for the analysis of the shells (methods run: r²SCAN) used 4.0 vCPU-minutes.", "Of these, the runs added for the analysis of the band edges (methods run: r²SCAN) used 3.7 vCPU-minutes.", "A calculation may also rest on runs that weren't added for it."]}}